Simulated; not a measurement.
{"formula": "KNOF2", "space_group": "Pnma", "property": "band gap's change with temperature", "method": {"name": "the non-adiabatic theory of Allen, Heine and Cardona, with r²SCAN's electrons and harmonic phonons from displaced atoms in a supercell", "program": "VASP 6.6.1, with our DFT code for the Born charges and the electronic permittivity; UPET 0.3.1 for the learned potentials; phonopy 4.13.0 to test the phonons; and our own scripts for the force constants, the longest polar waves and Fröhlich's estimate", "known_error": "In our tests on tetrahedral group IV, III–V and II–VI semiconductors, 12 slopes near 300 K were typically 12% off measurement, mostly too gentle, and 15 zero-point shifts 40% off (most against the values in Miglio et al., arXiv:2011.12765), mostly too large in size, but other crystals may err far more: in LiH the method missed nearly all of the gap's measured fall from 0 to 300 K."}, "notes": ["The phonons were calculated in one supercell, of 80 atoms and with one wave vector for its electrons, and interpolated to a mesh of 12×14×10, with a correction for longer polar waves.", "A broadening of the levels by 20 meV leaves the polar phonons' part of the slope unsure by about 20%, and usually too steep.", "Each shift, and each change of the cell, is from the static crystal, whose atoms are at rest. A band edge's shift is positive upward in energy. The edges' wave vectors are the ground state's, and a real or warm crystal may order its valleys otherwise. Excitons, spin–orbit coupling and the phonons' anharmonicity are left out.", "Fröhlich's binding, αħω, is what the field of the polar phonons alone would give a carrier at its band edge, and is only for comparison. Its mass is the square of the mean of √m over directions and over the edge's bands, a polar phonon's energy from the edge.", "A band edge's k is in the reciprocal vectors of the cell that is given.", "The remaining notes are on the crystal's structure and ground state.", "The gap in r²SCAN is typically 20 to 30% too narrow, by our tests."], "caution": "Some of these results are doubtful; see the notes after them.", "structure": {"cell": {"a": 6.838, "b": 6.279, "c": 7.309}, "sites": [["K", "4c", 0.1152, 0.25, 0.1172], ["N", "4c", 0.0191, 0.25, 0.7117], ["O", "4c", 0.0485, 0.25, 0.5628], ["F", "8d", 0.1739, 0.0186, 0.8156]], "relaxed_in": "r²SCAN", "starting_structure": "a calculated one from the Materials Project"}, "values": {"slope_at_300_K_meV_per_K": null, "zero_point_shift_meV": null, "shift_at_300_K_meV": null}, "ground_state": {"method": "r²SCAN", "program": "our DFT code", "energy_above_hull_meV_per_atom": 0, "band_gap_eV": 3.77, "magnetic_order": "none"}, "notes_on_the_results": {"notes": ["No value is given.", "In r²SCAN a phonon branch is imaginary or nearly so between the wave vectors that were calculated.", "Either the crystal is close to a distortion or the interpolation fails, and harmonic averages can't be trusted.", "The run's numbers follow all the same, and may be far off.", "Relaxed again for the vibrations, in the same cell, the atoms move by up to 0.03 Å.", "At a fixed lattice, zero-point motion moves the valence edge (at a point near k = (0, 0.4, 0)) by +770 meV and the conduction edge (at Γ) by −745, and so the gap by −1515.", "At 300 K these are +1003, −1201 and −2204 meV.", "For comparison, the long-range field of polar phonons alone would bind a hole by 1123 meV (α = 26, with ⟨√m⟩² = 30 electron masses), and an electron by 506 meV (α = 12, with ⟨√m⟩² = 6.1 electron masses).", "That is Fröhlich's αħω, with ε∞ = 2.3, ε₀ = 5.6 and a mean polar phonon of 43 meV.", "The phonons' mean energy is 41 meV.", "The atoms' root mean square displacements along one axis at 0 and 300 K are, in pm: N 7.6 and 21.0; O 8.7 and 23.7; F 8.0 and 19.6; K 6.5 and 17.4.", "The thermal expansion is left out, since in the learned potential PET-OMAD, which relaxes the structure in place of DFT, some modes change so steeply with strain that the approximation fails by 300 K, as it does near a soft mode or in a very anharmonic crystal.", "Taken at face value it gives a mean linear coefficient of 32.2 × 10⁻⁶/K.", "Without the expansion there are no totals.", "At a fixed lattice, the gap changes by −3.584 meV/K near 300 K.", "None of these shifts is settled.", "Halving that mesh moves the shifts at 0 and 300 K by 5 and 52 meV, and the slope by 0.20 meV/K.", "Another valley lies close to the valence edge, and may shift differently.", "A hole couples so strongly that it may well trap itself, which this theory leaves out.", "An electron couples so strongly that it may well trap itself, which this theory leaves out.", "The valence edge's shift was taken 0.03 Å⁻¹ from it, at the nearest point that the sums' meshes hold, which makes it less sure.", "Some phonons come out imaginary or next to zero from the interpolation, and the imaginary ones are left out.", "N, O and F move so far that anharmonicity, which is left out, probably matters at 300 K.", "In a first supercell, of 40 atoms, a phonon branch came out imaginary or nearly so between the calculated wave vectors, so the run was repeated in one of 80 atoms, whose result this is.", "In the first supercell the gap's shifts at a fixed lattice, at 0 and 300 K, were −1508 and −2185 meV, with a slope of −3.545 meV/K, and may be far off.", "In VASP's runs for the vibrations, the gap between the wave vectors of the ground state's edges is 3.71 eV before any shift.", "The remaining notes are on the crystal's structure and ground state.", "The crystal's relaxation moved far from the starting structure."]}, "run_times": {"this_property": ["Our DFT code, r²SCAN single point (20 atoms, 36 k-points): 7 s on 4 vCPUs (AMD EPYC).", "Our DFT code, r²SCAN DFPT permittivity and Born charges with their ground state (20 atoms, 36 k-points, further k-points of its own for the field's response): 11 s on 16 vCPUs (AMD EPYC).", "The learned potential PET-OMAD, relaxation, and quasi-harmonic phonons in supercells (20-atom unit cell): 5.2 min on 4 vCPUs (AMD EPYC).", "Our DFT code, r²SCAN single point with band energies, 2 runs (20 atoms, 36 k-points, bands at 10 k-points): 9 to 12 s each on 4 vCPUs (AMD EPYC)."]}}